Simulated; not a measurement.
{"fragment": "HCO", "formula": "CHO", "face": "IrAl(110)", "about": "Part of a network of reactions for the thermal atomic layer deposition of IrAl on itself. The slab was cut from the crystal at rev-vdW-DF2's lattice (a = 3.006 Å), and is 6.5 Å thick, with its lowest 50% of atoms held and Al and Ir outermost. In rev-vdW-DF2 it had the lowest surface energy, by only 1 to 3%, of 8 endings of 5 low-index faces that aren't polar, each in its smallest cell, at chemical potentials midway between those of the film's equilibria with its two neighbouring solids. In rev-vdW-DF2's tests of this slab with Cl, CO and an adatom, a finer k-mesh than the energies' moved an energy of adsorption by up to 0.04 eV (2.2%), a wider cell (where the site was the same) by 0.02 eV (1.0%), and more held layers by 0.08 eV (4.1%), where the percentages are of those energies' mean size.", "method": "Plane-wave PAW DFT. rev-vdW-DF2 made the structures and vibrations, from starts that learned potentials proposed, and r²SCAN+rVV10, optB88-vdW and RPBE are single points on those structures. optB88-vdW is close kin to rev-vdW-DF2, so their agreement shows little, and RPBE has no dispersion, so it binds large fragments too weakly. A star marks what is adsorbed. Each fragment is alone in its cell on a clean face, where a film that grows is crowded and rough. Energies are electronic, with no zero-point energy unless they say so. The slab is Al32Ir32, with its lowest 32 atoms held, in a cell of 1.02 nm² by 22.5 Å, with a dipole correction. Its k-mesh is 2×2 shifted for structures and 3×3 for energies, which are extrapolated from a Gaussian smearing of 0.2 eV. Each energy had a search for lower electronic states. rev-vdW-DF2's also tested for a magnet, and the other methods have spin only where it found one. Free molecules and solids were relaxed in rev-vdW-DF2 too, in cells and meshes of their own, and each method has one cutoff for them and the slab. Atoms count as bonded within 1.22 times the sum of their covalent radii plus 0.1 Å, and hollows of different stacking aren't told apart. Wavenumbers are with the slab held still, so by the reduced mass the stretch of a bond to one of its atoms is too low, by up to about half where that atom is much the lighter.", "search": "The learned potential PET-MAD relaxed 40 starts, which were made by docking it at random sites. It then tried 16 changes to the lowest. Another learned potential relaxed 96 more starts. DFT relaxed 3 of the proposed structures.", "known_errors": ["Against 9 binding energies of H, O and small molecules on Ru, Rh and Ir, derived from measurements, the mean absolute error was 0.33 eV (29% of the mean size) in rev-vdW-DF2, 0.49 (43%) in r²SCAN+rVV10, 0.33 (29%) in optB88-vdW and 0.29 (25%) in RPBE. In rev-vdW-DF2, all of them were too strong. RPBE's error is mostly that of NH₃ and two alkanes, which it binds too weakly or not at all. In rev-vdW-DF2, 7 differences between them of over 0.2 eV (0.61 on average) were 25% off, and 100% had the right sign. So rev-vdW-DF2 missed our pass mark (0.2 eV and 25%, with differences under 50% off and 85% right in sign). Trends between faces are barely tested. No measured case had a halogen, a precursor or a large ligand, or was on Mo or a compound.", "A random 75 early fragments were searched again, about three times as hard and from another seed. In rev-vdW-DF2 that found a state over 0.1 eV lower (3% of a mean formation energy) in 6 of them, by at most 0.8 eV. The larger ones among them had had about 50 to 65 starts on PET-MAD, where later ones have 112."], "first_starts_that_became_something_else_on_PET-MAD": {"CO* + H*": 5}, "formation_energy_eV": {"reaction": "CH4(g) + H2O(g) → HCO* + 2.5 H2(g)", "rev-vdW-DF2": 1.05, "r²SCAN+rVV10": 1.19, "optB88-vdW": 0.98, "RPBE": 1.61, "range": "0.63 eV, 52% of their mean size (0.21 eV without RPBE)", "signs": "agree"}, "in_rev-vdW-DF2": {"bonded": "C to 1 Al and 1 Ir; O to 1 Al", "bonds_to_the_slab_Å": {"C1–Ir(s)": [1.98], "C1–Al(s)": [2.5], "O3–Al(s)": [1.92]}, "own_bonds_Å": {"C1–H2": 1.11, "C1–O3": 1.28}, "bader_charge_e": -0.6, "bader_charges_e": {"C1": 0.59, "H2": 0.06, "O3": -1.26}, "work_function_eV": {"clean": 5.22, "with_it": 5.09}, "d_band_centre_of_the_bonded_atoms_when_clean_eV": -1.69, "largest_move_of_a_slab_atom_Å": 0.25, "poses_and_their_eV_above_it_on_the_structures_mesh": [["C to 1 Al and 1 Ir; O to 1 Al", 0.0], ["C to 1 Ir; O to 1 Ir", 0.41]], "structure_Å": "C1 0.00 0.00 1.74; H2 -0.13 0.64 2.63; O3 0.38 -1.19 2.00; Al(s) 0.55 -1.92 0.23; Ir(s) -0.41 0.64 -0.09"}, "run_times": ["a search for a fragment's poses with the learned potential PET-MAD (67 atoms): 96 s on 16 vCPUs (Intel Xeon).", "relaxations with a learned potential, and not DFT (67 atoms): 13 s on one shared H100.", "rev-vdW-DF2 relaxation of a slab, 4 runs (64 to 67 atoms): 18 to 251 s each on 16 vCPUs (AMD EPYC, Intel Xeon).", "rev-vdW-DF2 single point on a slab, with a search for lower electronic states, 3 runs (64 to 67 atoms): 18 to 325 s each on 16 vCPUs (AMD EPYC, Intel Xeon).", "r²SCAN+rVV10 single point on a slab, with a search for lower electronic states, 2 runs (64 to 67 atoms): 67 to 74 s each on 16 vCPUs (AMD EPYC).", "optB88-vdW single point on a slab, with a search for lower electronic states, 2 runs (64 to 67 atoms): 24 to 46 s each on 16 vCPUs (AMD EPYC).", "RPBE single point on a slab, with a search for lower electronic states, 2 runs (64 to 67 atoms): 18 to 62 s each on 16 vCPUs (AMD EPYC, Intel Xeon).", "rev-vdW-DF2 force constants of an adsorbate by finite differences in the DFT code (67 atoms): 160 s on 16 vCPUs (AMD EPYC)."]}